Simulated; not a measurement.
{"formula": "NaCu2ZrCl8", "space_group": "P-1", "property": "electric field gradients and quadrupole couplings", "method": {"name": "r²SCAN+U+rVV10 (U = 3 eV on Cu)", "program": "dft", "known_error": "In our tests on 74 crystals, none a known magnet or with a U, 83 quadrupole couplings lay typically 10% from the measured ones, but small ones can be far off, and in four salts with nearly degenerate d orbitals Fe's Mössbauer splittings were mostly 1.6 to 3 times too large."}, "notes": ["The gradients are for atoms at rest. Vzz is the tensor's principal value of largest size. A coupling is the size of eQVzz/h, for the isotope's tabulated quadrupole moment Q (Stone, IAEA, INDC(NDS)-0833, 2021). A site's number counts its element's sites in the structure's order.", "The gradients are those of the magnetic state, whose order, uneven filling of the orbitals or slight distortion can give a site a gradient or an asymmetry that the structure's symmetry forbids. Where it makes a site's atoms differ, the largest is given. An NQR line leaves out the hyperfine field of that order, which would split it.", "The remaining notes are on the crystal's structure and ground state.", "In our tests on five chlorides and bromides, the gap in r²SCAN with a U was up to 1.5 eV too narrow.", "r²SCAN+U+rVV10 can choose the wrong magnetic order, or give one to a crystal that really has none."], "caution": "Some of these results are doubtful; see the notes after them.", "structure": {"cell": {"a": 6.152, "b": 6.391, "c": 7.92, "alpha": 108.72, "beta": 89.19, "gamma": 103.68}, "sites": [["Na", "1a", 0, 0, 0], ["Cu", "2i", 0.5377, 0.3486, 0.8229], ["Zr", "1b", 0, 0, 0.5], ["Cl", "2i", 0.0984, 0.741, 0.2109], ["Cl", "2i", 0.1107, 0.7788, 0.6674], ["Cl", "2i", 0.3875, 0.2467, 0.54], ["Cl", "2i", 0.4383, 0.27, 0.0716]], "relaxed_in": "r²SCAN+U+rVV10 (U = 3 eV on Cu)", "starting_structure": "a calculated one from the Alexandria database"}, "values": {"sites": {"Na": {"Vzz_1e21_V_per_m2": -0.52, "asymmetry": 0.99, "isotope": "23Na", "quadrupole_coupling_size_MHz": 1.31, "highest_NQR_line_MHz": 0.753}, "Cu": {"Vzz_1e21_V_per_m2": -8.66, "asymmetry": 0.5, "Vzz_axis": "at 82° to its shortest bond (to Cl)", "isotope": "63Cu", "quadrupole_coupling_size_MHz": 46.1, "highest_NQR_line_MHz": 24.0}, "Zr": {"Vzz_1e21_V_per_m2": -7.07, "asymmetry": 0.54, "isotope": "91Zr", "quadrupole_coupling_size_MHz": 30.1, "highest_NQR_line_MHz": 8.59}, "Cl1": {"Vzz_1e21_V_per_m2": 7.24, "asymmetry": 0.67, "isotope": "35Cl", "quadrupole_coupling_size_MHz": 14.3, "highest_NQR_line_MHz": 7.67}, "Cl2": {"Vzz_1e21_V_per_m2": 4.15, "asymmetry": 0.59, "isotope": "35Cl", "quadrupole_coupling_size_MHz": 8.2, "highest_NQR_line_MHz": 4.33}, "Cl3": {"Vzz_1e21_V_per_m2": 8.86, "asymmetry": 0.87, "isotope": "35Cl", "quadrupole_coupling_size_MHz": 17.5, "highest_NQR_line_MHz": 9.81}, "Cl4": {"Vzz_1e21_V_per_m2": 11.3, "asymmetry": 0.95, "isotope": "35Cl", "quadrupole_coupling_size_MHz": 22.3, "highest_NQR_line_MHz": 12.7}}}, "ground_state": {"method": "r²SCAN+U+rVV10", "program": "dft", "energy_above_hull_meV_per_atom": 35, "magnetic_order": "ferromagnetic", "kind_of_order_is_decided_in_this_method": false}, "notes_on_the_results": {"notes": ["By Löwdin's projections, Cu's d orbitals hold 9.64 electrons, and dxy + dx²−y² − (dxz + dyz)/2 − dz² is −0.31, with z along the axis of Vzz. These counts move charge from anions to cations, so they compare only between sites with like neighbours, and to about 0.03 electron. A positive imbalance makes Vzz more positive, but uneven p orbitals, which aren't counted, often outweigh it.", "Where the asymmetry is near 1, Vzz's sign and axis say little.", "The remaining notes are on the crystal's structure and ground state.", "The crystal's relaxation moved far from the starting structure.", "The crystal's strongest bonds, judged by their lengths, formed layers before its relaxation, and now form a three-dimensional network.", "The magnetic order is undecided, since the lowest states are too close to rank with confidence.", "The gap depends on the order: in r²SCAN+U+rVV10 and on the same k-points, another state, with opposed spins and no net moment, has a gap that is 0.10 eV wider.", "The electrons with a U may settle in several states, and this is the lowest that a search found in this cell."]}, "run_times": {"this_property": ["r²SCAN+U+rVV10 single point with electric field gradients (12 atoms, 144 k-points, spin-polarised): 35 s on 16 vCPUs (Intel Xeon).", "r²SCAN+U+rVV10 single point (12 atoms, 144 k-points, spin-polarised): 77 s on 16 vCPUs (Intel Xeon).", "Together these used 30 vCPU-minutes."]}}